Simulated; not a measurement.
{"formula": "CsLi2As", "space_group": "Pmmn", "property": "spin–orbit splittings at the band edges", "method": {"name": "r²SCAN with spin–orbit coupling", "program": "dft", "known_error": "In our tests on 11 semiconductors with no atom heavier than tellurium, r²SCAN's split-off energies were typically 5% under the measured ones (in Carrier and Wei, arXiv:cond-mat/0403409), while its gaps are usually too narrow, and its spin splittings have had only one test against measurement (Sakano et al., arXiv:1205.3005)."}, "notes": ["The bands, and so the gap, were made self-consistent with spin–orbit coupling, with no atom moved.", "The crystal has an inversion, which with time reversal keeps every level twofold, so no band's spins are split.", "The remaining notes are on the crystal's structure and ground state.", "The gap in r²SCAN+rVV10 is typically 20 to 30% too narrow, by our tests."], "structure": {"origin_choice": 2, "cell": {"a": 4.468, "b": 7.011, "c": 6.735}, "sites": [["Cs", "2a", 0.25, 0.25, 0.0927], ["Li", "4e", 0.25, 0.0643, 0.5773], ["As", "2b", 0.25, 0.75, 0.3725]], "relaxed_in": "r²SCAN+rVV10", "starting_structure": "a calculated one, made by putting other elements into a structure from the Materials Project or the Crystallography Open Database and relaxing it with the learned potential PET-OMat"}, "values": {"r²SCAN_gap_without_the_coupling_eV": 1.21, "r²SCAN_gap_with_the_coupling_eV": 1.21, "valence_top_at": "Γ", "conduction_bottom_at": "Γ", "valence_spin_splitting_meV": 0, "valence_spin_splitting_coefficient_α_eV_Å": 0, "conduction_spin_splitting_meV": 0, "conduction_spin_splitting_coefficient_α_eV_Å": 0}, "ground_state": {"method": "r²SCAN+rVV10", "program": "dft", "energy_above_hull_meV_per_atom": 0, "magnetic_order": "none"}, "notes_on_the_results": {"notes": ["Without the coupling, neither edge is a threefold level that lies clear of the other bands, so no split-off energy is given."]}, "run_times": {"this_property": ["r²SCAN single point, 2 runs (8 atoms): 9 s (48 k-points) and 11 s (180 k-points) on 4 vCPUs (Intel Xeon).", "r²SCAN single point with band energies, 2 runs (8 atoms, 48 k-points): 12 s (bands at 84 k-points) and 12 s (bands at 15 k-points) on 4 vCPUs (Intel Xeon).", "r²SCAN+SOC single point with band energies (8 atoms, 48 k-points, with a search for the band edges over many further k-points): 5 s on 16 vCPUs (AMD EPYC).", "Together these used 4.3 vCPU-minutes."]}}